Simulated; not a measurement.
{"formula": "UAs", "space_group": "R-3m", "property": "magnetic ground state among collinear orders", "method": {"name": "r²SCAN", "program": "dft", "known_error": "On compounds of Ce, Yb and the actinides in our tests, it told rightly whether a magnet has a net moment or is an antiferromagnet in 29 of 41, and gave moments to 30 of 43 that have no magnetic order."}, "notes": ["The moments are spins alone, and a site's is that within a sphere whose radius is about 0.4 of its atom's shortest bond.", "The values with spin–orbit coupling rest on a further run, with no atom moved and the spins started along c. All the others leave it out.", "The polarisation is averaged over about 0.1 eV.", "A partly filled 5f shell has several states in r²SCAN, and a calculation can end in one that is up to 0.1 eV per atom above the lowest, with another gap and another ranking of the magnetic orders. In our tests, r²SCAN's volumes for metals with moments on uranium ran from 4% too small to 7% too large. An order of the 5f electrons can distort a crystal far more here than it really does: in our tests it strained a cubic one by 3.5%.", "The moments on uranium are the spins alone, without the orbital moment, which opposes the spin and is usually as large or larger. The real moments on uranium, and their order, may be quite different, and in many such metals they vanish.", "DFT can miss strong correlation in the 5f bands of uranium, so the real states at the Fermi level may be quite different.", "r²SCAN can give a metal moments that are too large, or that the real one lacks, and can choose the wrong order."], "caution": "Some of these results are doubtful; see the notes after them.", "structure": {"cell": {"a": 4.079, "c": 10.694}, "sites": [["U", "3a", 0, 0, 0], ["As", "3b", 0, 0, 0.5]], "relaxed_in": "r²SCAN", "starting_structure": "a measured one from the Crystallography Open Database"}, "values": {"magnetic_order": "ferromagnetic", "kind_of_order_is_decided_in_this_method": false, "net_moment_μB_per_formula_unit": 2.81, "magnetisation_T": 0.64, "site_moments_μB": {"U": 2.45, "As": -0.1}, "spin_polarisation_at_fermi_level_percent": 60, "with_spin_orbit": {"sizes_of_spin_moments_μB": {"U": 2.29}, "net_spin_moment_μB_per_formula_unit": 2.65}, "without_it_on_the_same_k_points": {"sizes_of_spin_moments_μB": {"U": 2.45}, "net_spin_moment_μB_per_formula_unit": 2.82}, "list_of_orders_from_another_structure_or_filling": [{"order": "spins opposed in 1/4 of the U–U pairs at 4.21 Å and half at 5.95 Å", "energy_meV_per_magnetic_atom": -94}, {"order": "spins opposed in half of the U–U pairs at 4.21 Å and all at 5.95 Å", "energy_meV_per_magnetic_atom": -69}, {"order": "spins opposed in 2/3 of the U–U pairs at 4.21 Å and none at 5.95 Å", "energy_meV_per_magnetic_atom": -8.8}, {"order": "parallel spins", "energy_meV_per_magnetic_atom": 0}]}, "measured": ["The measured magnetic order is antiferromagnetic, of type IA, with sheets stacked + + − −, by neutron diffraction, on a powder, at low temperature (Lander et al., Physical Review B, 1972).", "The measured ordered moment of its U atoms is 2.2 μB (quoted by Loewenhaupt et al., Journal of Physics C: Solid State Physics, 1982). In U the orbital moment opposes the spin and is often the larger, so the measured moment can't be compared with a calculated spin, and any nearness of the two is chance.", "A real order can be non-collinear, or repeat over a longer distance than any of the few arrangements that are calculated.", "An ordered moment that is measured by neutrons includes the orbital part, and in an antiferromagnet is lowered by zero-point fluctuations of the spins, while a calculated one is the spin within a sphere.", "Measured on UAs (NaCl type, Fm-3m): ordered moment 2.24 μB (for U, extrapolated to 0 K, neutron diffraction).", "Measured on UAs (phase not stated): ordered moment 2.2 μB (for U, 4 K, neutron diffraction).", "Measured on UAs (NaCl type, Fm-3m): ordered moment 2.2 μB (for U, low-temperature f1A magnetic phase, neutron diffraction)."], "ground_state": {"method": "r²SCAN", "program": "dft", "energy_above_hull_meV_per_atom": 0}, "notes_on_the_results": {"notes": ["By their coarse meshes of k-points, the list's energies can be several meV off.", "Its volume ends 7% larger than in the measured structure from which it began, which is beyond the usual error.", "The crystal's relaxation began in space group Fm-3m with 2 atoms in the primitive cell, and didn't keep that symmetry.", "Learned potentials relaxed some other structures of this formula and put them higher, and DFT didn't calculate them, so one may still be lower.", "The magnetic order is undecided, since the lowest states are too close to rank with confidence. One of them has opposed spins and no net moment, and the values are for another.", "This is the lowest state found from seven collinear starts. The list's distances and energies, per U, are from rougher runs with fewer k-points, on the structure to which parallel spins first relaxed. With the two compared states relaxed and with the full k-points, the best other state lies 0.1 meV per U higher. The list leaves out further states, from +78 up.", "Parallel spins gain 126 meV per U by a distortion that changes the crystal's symmetry, to which an opposed order led, and the comparison allows for that. Much of that gain may come from another filling of the f orbitals, and not from the atoms' moves.", "The list is from before parallel spins gained 126 meV per U, so its differences hold much of that gain, and aren't couplings of the spins.", "Spin–orbit coupling takes the ground state's density of states at the Fermi level from 0.57 to 0.77 per eV per atom. So large a change may come from a sharp peak, and is then unreliable."]}}